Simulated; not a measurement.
{"formula": "Y5CuAu4", "space_group": "P4/mmm", "property": "Mössbauer parameters", "of": {"nucleus": "197Au"}, "method": {"name": "r²SCAN", "program": "dft", "known_error": "Those of linear gold(I) were 11 to 38% too small, and those of square-planar gold(III) up to 1.9 mm/s off, most of all where the measured one is near zero."}, "notes": ["Spin–orbit coupling is left out, which can move the gradients at and beside Au. In our tests it moved some heavy elements' by next to nothing, and Bi's in Bi₂Se₃ by over half.", "The line was fitted to shifts from −1.47 to +2.45 mm/s, so one outside that range may be further off."], "caution": "Some of these results are doubtful; see the notes after them.", "values": {"sites": {"Au1": {"isomer_shift_mm_per_s": null, "quadrupole_splitting_mm_per_s": null}, "Au2": {"isomer_shift_mm_per_s": null, "quadrupole_splitting_mm_per_s": -0.41, "Vzz_1e21_V_per_m2": -3.87, "asymmetry": 0, "Vzz_axis": "along c"}}}, "structure": {"cell": {"a": 3.565, "c": 17.798}, "sites": [["Y", "1a", 0, 0, 0], ["Y", "2g", 0, 0, 0.2026], ["Y", "2g", 0, 0, 0.4048], ["Cu", "1d", 0.5, 0.5, 0.5], ["Au", "2h", 0.5, 0.5, 0.1018], ["Au", "2h", 0.5, 0.5, 0.3046]], "relaxed_in": "r²SCAN", "starting_structure": "a calculated one from the Alexandria database"}, "ground_state": {"method": "r²SCAN", "program": "dft", "energy_above_hull_meV_per_atom": 38, "magnetic_order": "none"}, "notes_on_the_results": {"notes": ["The parameters are for atoms at rest. Velocities are for the γ ray of 77.3 keV. The splitting has the sign of eQVzz, for the ground level's tabulated quadrupole moment Q of +547 mb (Stone, IAEA, INDC(NDS)-0833, 2021). A site's number counts its element's sites in the structure's order.", "At Au1 the isomer shift comes out as +6.01 mm/s.", "At Au1 the calculation gives a quadrupole splitting of +0.04 mm/s, from Vzz = +0.39 along c and η = 0 (a coarser mesh of k-points changes it by 0.07 mm/s), with Vzz in 10²¹ V/m². The mesh changes the quadrupole splitting by more than its size, so it isn't given as a value.", "At Au2 the isomer shift comes out as +6.05 mm/s.", "At Au2, a coarser mesh of k-points changes the quadrupole splitting by 0.05 mm/s.", "By Löwdin's projections in the DFT code, Au1's d orbitals hold 9.60 electrons, and dxy + dx²−y² − (dxz + dyz)/2 − dz² is 0.00, with z along the axis of Vzz; Au2's d orbitals hold 9.60 electrons, and dxy + dx²−y² − (dxz + dyz)/2 − dz² is 0.00, with z along the axis of Vzz. These counts move charge from anions to cations, so they compare only between sites with like neighbours, and to about 0.03 electron. A positive imbalance makes Vzz more positive, but uneven p orbitals, which aren't counted, often outweigh it.", "The isomer shift is against a source in Pt, from the density at the nucleus by a straight line that is fitted to the measured shifts of 12 sites. It misses those by nearly a fifth of their range, so the shift isn't given as a value."]}, "run_times": {"this_property": ["r²SCAN single point with electric field gradients (10 atoms, 1,734 k-points): 1.7 min on 4 vCPUs (Intel Xeon).", "r²SCAN single point with electric field gradients on a coarser k-mesh as a check (10 atoms, 900 k-points): 2.1 min on 4 vCPUs (Intel Xeon).", "r²SCAN single point (10 atoms, 392 k-points): 31 s on 4 vCPUs (AMD EPYC).", "Together these used 17 vCPU-minutes."]}}